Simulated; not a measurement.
{"series": "The residual resistivity of HfN (rock salt) with Ru on sites of Hf", "what_changes": "their number", "about": "These values are gathered from the members' own records, and the series may have further members that aren't given here. A pair of members is compared in the methods that have both. The methods disagree on it if two put it in opposite orders, each by more than any stated margin, and it's otherwise too close to tell if one is within that margin. Signs are counted likewise. A percentage is null where the mean size is within the margin. Agreement between methods doesn't show that they're right.", "quantities": [{"quantity": "the residual resistivity, in µΩ·cm", "methods_and_checks": ["The Kubo–Greenwood formula on plane-wave DFT in VASP, with our own extrapolation from an added scattering rate η to none, in three random supercells of about 200 sites, with their atoms at rest after relaxations by a learned potential and then PBEsol. The cells' scatter leaves a value unsure by several per cent or more, in all the methods alike, so close members' order is unsure. We didn't calculate whether a crystal would hold so much disorder. We compared about 680 of our results with about 3 defects for each 100 sites, in PBEsol, with the dilute limit by another method and program, which they needn't match exactly. In hosts with ample carriers, about 530 defects with no spin gave a median of 0.99 times that limit, with four fifths between 0.78 and 1.22 times, and all between 0.3 and 2.5. Another 70 weak scatterers, whose limit is under 5 µΩ·cm, gave 0.8 to 2.3 times, and 34 that were run with spin 0.2 to 1.9. In semimetals and other hosts with few carriers, 46 gave 0.1 to 3.3 times. That leaves out the cases that we call unresolved and ten whose guests lay in another place, and no larger amount was compared. The functionals share these errors, so their spread is no bound on them. This method narrowly passed its lab check on crystals. r²SCAN (or PBEsol, for three with moments) was off by a factor of 1.32 on average, where our limit for passing is 1.35, against the measured residual resistivities of 21 crystals with 2 to 26% of vacancies or solutes. It gave 0.6 to 1.3 times the measured value, but 3.5 times for one nitride whose perfect crystal is unstable. It put in the right order all ten pairs that differ only in amount, and whose measured values differ by over 20%. None had interstitials or exchanged atoms, and none was of NiAl, TiN, Ru, Mo, Rh or Ir."], "members": [{"member": "2.9 for each 100 of all its sites, which is 6% of its Hf sites", "note": "In r²SCAN, PBEsol and LDA the cells differ so much that the value is over 15% unsure. In the relaxation up to 4 of a cell's atoms on sites moved by over 0.6 Å, so many of its defects may have changed their form, and the name says only how they began.", "r²SCAN": 38.2, "PBEsol": 38.6, "LDA": 38.6}, {"member": "12.0 for each 100 of all its sites, which is 24% of its Hf sites", "note": "Above about 300 µΩ·cm, localisation and the functionals' too small gaps matter, so the true value may be far higher. A relaxation stopped early, with forces of up to 0.14 eV/Å and pressures of up to 0.1 GPa.", "r²SCAN": 537.0, "PBEsol": 452.0, "LDA": 446.0}], "agreement": {"margin": 2.0, "all methods": {"on_each_member's_sign": {"agree": 2, "disagree": 0}, "on_each_pair's_order": {"agree": 1, "disagree": 0}}, "PBEsol against r²SCAN": {"on_each_member's_sign": {"agree": 2, "disagree": 0}, "on_each_pair's_order": {"agree": 1, "disagree": 0}, "mean_difference": -42.3, "mean_absolute_difference_as_percent_of_the_mean_size": 14.8, "mean_absolute_difference_in_changes_between_members_as_percent_of_their_mean_size": 17.1}, "LDA against r²SCAN": {"on_each_member's_sign": {"agree": 2, "disagree": 0}, "on_each_pair's_order": {"agree": 1, "disagree": 0}, "mean_difference": -45.3, "mean_absolute_difference_as_percent_of_the_mean_size": 15.9, "mean_absolute_difference_in_changes_between_members_as_percent_of_their_mean_size": 18.3}}}]}